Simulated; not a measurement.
{"formula": "BaSn(BO3)2", "space_group": "R-3", "property": "phonon spectrum", "method": {"name": "harmonic phonons by finite displacements in r²SCAN", "program": "The DFT code for the forces and phonopy 4.13 for the interpolation, with our own scripts for the force constants and sums", "known_error": "In our tests of r²SCAN on insulators without moments, the highest optical frequency at Γ, without any longitudinal shift, was typically 1.3% from the measured one (91 crystals) and the entropy at 298 K 1.2% (62), with nine in ten within about 6 and 4%, but one soft polar mode was 30% too low."}, "notes": ["The force constants are from frozen waves at 4 distinct wavevectors, on a superlattice that is at least 10 Å across.", "The LO–TO splitting is from Born charges and ε∞ found by perturbation theory with r²SCAN.", "The optical frequencies at Γ are without the shift of the longitudinal modes.", "The sums over the modes are given whether or not the crystal survives to each temperature, and leave out anharmonicity and thermal expansion.", "An instability between the calculated wavevectors could be missed, as could a weak one to a uniform strain.", "The Debye temperature is that of a Debye spectrum with the same mean frequency, and can lie far from the usual one, which rests on the sound waves.", "The dispersion's lines are in the reciprocal axes of the conventional cell, and run from Γ up to the wave that doubles the primitive cell. A point with * is interpolated, which is least sure for the lowest branches, and can make a real mode imaginary. At ζ = 0 the longitudinal modes have their shift for that direction.", "Wavevectors q are in the reciprocal axes of the conventional cell.", "The values leave out spin–orbit coupling.", "The remaining notes are on the crystal's structure and ground state.", "The gap in r²SCAN is typically 20 to 30% too narrow, by our tests."], "structure": {"cell": {"a": 5.039, "c": 17.624}, "sites": [["Ba", "3a", 0, 0, 0], ["Sn", "3b", 0, 0, 0.5], ["B", "6c", 0, 0, 0.2315], ["O", "18f", 0.0335, 0.4337, 0.9021]], "relaxed_in": "r²SCAN", "starting_structure": "a calculated one, made by putting other elements into a structure from the Materials Project or the Crystallography Open Database and relaxing it with the learned potential PET-OMat"}, "values": {"has_imaginary_modes": false, "highest_frequency_cm-1": 1383, "optical_frequencies_at_gamma_cm-1": [94, 94, 99, 157, 157, 194, 214, 214, 226, 360, 366, 366, 369, 369, 405, 626, 626, 634, 634, 739, 754, 982, 987, 1228, 1228, 1240, 1240], "highest_longitudinal_frequency_at_gamma_cm-1": 1383, "frequencies_at_zone_boundary_cm-1": {"q = (0, 1/2, 1)": [42, 68, 88, 92, 127, 142, 187, 194, 207, 230, 246, 252, 335, 351, 375, 398, 401, 411, 611, 625, 632, 643, 746, 747, 971, 978, 1221, 1256, 1267, 1367], "q = (1/2, 0, 1/2)": [62, 63, 90, 98, 130, 146, 192, 195, 200, 219, 247, 263, 330, 330, 376, 403, 405, 406, 609, 627, 632, 649, 745, 746, 972, 978, 1222, 1261, 1277, 1362], "q = (0, 0, 3/2)": [65, 65, 65, 65, 106, 125, 147, 147, 186, 223, 223, 225, 352, 352, 379, 379, 406, 417, 622, 622, 638, 638, 757, 774, 984, 988, 1221, 1221, 1247, 1247]}, "dispersion_cm-1": {"(ζ, 0, 0)": {"ζ = 0": [0, 0, 0, 94, 99, 111, 157, 157, 193, 214, 226, 242, 360, 366, 369, 369, 405, 435, 626, 626, 634, 638, 739, 754, 982, 987, 1228, 1228, 1240, 1383], "ζ = 3/4*": [54, 64, 80, 92, 107, 142, 156, 186, 187, 225, 236, 252, 346, 354, 374, 389, 396, 415, 617, 628, 632, 641, 749, 755, 976, 980, 1222, 1253, 1259, 1322], "ζ = 3/2": [42, 68, 88, 92, 127, 142, 187, 194, 207, 230, 246, 252, 335, 351, 375, 398, 401, 411, 611, 625, 632, 643, 746, 747, 971, 978, 1221, 1256, 1267, 1367]}, "(ζ, ζ, 0)": {"ζ = 0": [0, 0, 0, 94, 99, 111, 157, 157, 193, 214, 226, 242, 360, 366, 369, 369, 405, 435, 626, 626, 634, 638, 739, 754, 982, 987, 1228, 1228, 1240, 1383], "ζ = 1/3*": [69, 78, 93, 106, 149, 151, 188, 191, 218, 227, 234, 249, 342, 343, 362, 399, 400, 405, 615, 629, 633, 635, 746, 746, 975, 975, 1249, 1254, 1270, 1356], "ζ = 1/2": [42, 68, 88, 92, 127, 142, 187, 194, 207, 230, 246, 252, 335, 351, 375, 398, 401, 411, 611, 625, 632, 643, 746, 747, 971, 978, 1221, 1256, 1267, 1367]}, "(0, 0, ζ)": {"ζ = 0": [0, 0, 0, 94, 94, 153, 157, 157, 193, 214, 214, 226, 366, 366, 369, 369, 405, 420, 626, 626, 634, 634, 754, 777, 985, 987, 1228, 1228, 1240, 1240], "ζ = 3/4*": [36, 36, 64, 86, 86, 145, 152, 152, 190, 218, 218, 225, 357, 357, 376, 376, 406, 419, 624, 624, 637, 637, 755, 775, 985, 988, 1224, 1224, 1244, 1244], "ζ = 3/2": [65, 65, 65, 65, 106, 125, 147, 147, 186, 223, 223, 225, 352, 352, 379, 379, 406, 417, 622, 622, 638, 638, 757, 774, 984, 988, 1221, 1221, 1247, 1247]}}, "density_of_states": {"bin_width_cm-1": 100, "percent_of_modes": [13, 15, 12, 14, 6, 0, 13, 7, 0, 7, 0, 0, 10, 3]}, "mean_frequency_cm-1": 506, "mean_frequency_by_element_cm-1": {"Ba": 94, "Sn": 212, "B": 899, "O": 492}, "debye_temperature_of_the_mean_frequency_K": 970, "widest_gap_cm-1": 231, "branch_groups": [{"branches": 12, "range_cm-1": [0, 263], "kinetic_energy_percent": {"O": 51, "Ba": 25, "Sn": 19}}, {"branches": 6, "range_cm-1": [329, 435], "kinetic_energy_percent": {"O": 78, "B": 12}}, {"branches": 4, "range_cm-1": [608, 649], "kinetic_energy_percent": {"O": 88, "B": 10}}, {"branches": 2, "range_cm-1": [739, 777], "kinetic_energy_percent": {"B": 73, "O": 27}}, {"branches": 2, "range_cm-1": [971, 988], "kinetic_energy_percent": {"O": 99}}, {"branches": 4, "range_cm-1": [1219, 1383], "kinetic_energy_percent": {"B": 72, "O": 28}}], "zero_point_energy_meV_per_atom": 94.0, "vibrational_free_energy_meV_per_atom": {"50 K": 94, "100 K": 92, "200 K": 83, "298 K": 67, "600 K": -11, "1000 K": -166}, "vibrational_entropy_J_per_K_mol_atoms": {"50 K": 1.7, "100 K": 5.3, "200 K": 12.3, "298 K": 18.0, "600 K": 31.2, "1000 K": 42.7}, "isochoric_heat_capacity_J_per_K_mol_atoms": {"50 K": 3.3, "100 K": 7.4, "200 K": 12.8, "298 K": 16.1, "600 K": 21.2, "1000 K": 23.4}, "isochoric_specific_heat_at_298_K_J_per_g_K": 0.432, "mean_on_site_force_constant_N_per_m": {"Ba": 92, "Sn": 447, "B": 615, "O": 329}, "rms_displacement_along_one_axis_at_298_K_Å": {"Ba": 0.098, "Sn": 0.073, "B": 0.084, "O": 0.105}, "rms_displacement_along_one_axis_at_0_K_Å": {"Ba": 0.039, "Sn": 0.032, "B": 0.053, "O": 0.06}, "rms_displacement_by_axis_at_298_K_Å": {"Ba": {"c": 0.092, "perpendicular to c": 0.1}, "Sn": {"c": 0.088, "perpendicular to c": 0.065}, "B": {"c": 0.096, "perpendicular to c": 0.077}, "O": {"c": 0.123, "perpendicular to c": 0.095}}}, "ground_state": {"method": "r²SCAN", "program": "dft", "energy_above_hull_meV_per_atom": 0, "magnetic_order": "none"}, "notes_on_the_results": {"notes": ["The zone's boundary is listed only where a wave doubles the cell. The softest mode there has 58% of its kinetic energy on Ba, 24% on O and 15% on Sn, and moves the atoms mostly perpendicular to c."]}, "run_times": {"this_property": ["r²SCAN single point, 13 runs (10 atoms, 128 k-points): 11 to 19 s each on 4 vCPUs (AMD EPYC), summing to 3.2 min.", "r²SCAN single point, 38 runs (20 atoms, 64 k-points): 7 to 14 s each on 16 vCPUs (AMD EPYC), summing to 7.0 min.", "r²SCAN DFPT permittivity and Born charges with their ground state (10 atoms, 81 k-points, further k-points of its own for the field's response): 9 s on 16 vCPUs (AMD EPYC).", "phonopy, phonon spectrum and thermal properties from given force constants (10 atoms): 5 s on 4 vCPUs (AMD EPYC).", "phonopy, phonon density of states from given force constants (10 atoms): 3 s on 4 vCPUs (AMD EPYC).", "phonopy, phonon dispersion from given force constants (10 atoms): 2 s on 4 vCPUs (AMD EPYC).", "Together these used 2.1 vCPU-hours."]}}